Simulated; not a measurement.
{"formula": "C38H34N6O2", "space_group": "P-1", "property": "spin–orbit splittings at the band edges", "method": {"name": "r²SCAN with spin–orbit coupling", "program": "dft", "known_error": "In our tests on 11 semiconductors with no atom heavier than tellurium, r²SCAN's split-off energies were typically 5% under the measured ones (in Carrier and Wei, arXiv:cond-mat/0403409), while its gaps are usually too narrow, and its spin splittings have had only one test against measurement (Sakano et al., arXiv:1205.3005)."}, "notes": ["The bands, and so the gap, were made self-consistent with spin–orbit coupling, with no atom moved.", "The crystal has an inversion, which with time reversal keeps every level twofold, so no band's spins are split.", "Coordinates of k are in the reciprocal axes of the conventional cell."], "caution": "The crystal's structure or ground state is in some doubt; see the notes after the results.", "structure": {"cell": {"a": 9.214, "b": 9.127, "c": 9.405, "alpha": 103.16, "beta": 90.52, "gamma": 94.2}, "sites": [["C", "2i", 0.0026, 0.3009, 0.2447], ["C", "2i", 0.0089, 0.4578, 0.2807], ["C", "2i", 0.1087, 0.227, 0.3017], ["C", "2i", 0.1139, 0.7948, 0.8553], ["C", "2i", 0.1204, 0.54, 0.3721], ["C", "2i", 0.2081, 0.6442, 0.0137], ["C", "2i", 0.2236, 0.2138, 0.8456], ["C", "2i", 0.2214, 0.3094, 0.3909], ["C", "2i", 0.2274, 0.4663, 0.4263], ["C", "2i", 0.2105, 0.9538, 0.4993], ["C", "2i", 0.3131, 0.5621, 0.0549], ["C", "2i", 0.3481, 0.6864, 0.8176], ["C", "2i", 0.3676, 0.1778, 0.8262], ["C", "2i", 0.3677, 0.0578, 0.0388], ["C", "2i", 0.4347, 0.0872, 0.9132], ["C", "2i", 0.4417, 0.2217, 0.713], ["C", "2i", 0.4309, 0.973, 0.1233], ["C", "2i", 0.4423, 0.5411, 0.9772], ["C", "2i", 0.4558, 0.6049, 0.8546], ["H", "2i", 0.0728, 0.4818, 0.7606], ["H", "2i", 0.0662, 0.8536, 0.9563], ["H", "2i", 0.1025, 0.1043, 0.2756], ["H", "2i", 0.1072, 0.6646, 0.0706], ["H", "2i", 0.1229, 0.6618, 0.4028], ["H", "2i", 0.1678, 0.8775, 0.8021], ["H", "2i", 0.1454, 0.894, 0.402], ["H", "2i", 0.1381, 1.0183, 0.5765], ["H", "2i", 0.2652, 0.1053, 0.0711], ["H", "2i", 0.3049, 0.2525, 0.4339], ["H", "2i", 0.2922, 0.5164, 0.1498], ["H", "2i", 0.2915, 0.0332, 0.4673], ["H", "2i", 0.3153, 0.5306, 0.4959], ["H", "2i", 0.3539, 0.7417, 0.7273], ["H", "2i", 0.3554, 0.8104, 0.5058], ["H", "2i", 0.3768, 0.9541, 0.2203], ["H", "2i", 0.4492, 0.406, 0.2125], ["O", "2i", 0.2776, 0.853, 0.5687], ["N", "2i", 0.1025, 0.2417, 0.8633], ["N", "2i", 0.227, 0.7063, 0.897], ["N", "2i", 0.5083, 0.2601, 0.6211]], "relaxed_in": "r²SCAN+rVV10", "starting_structure": "a measured one from the Crystallography Open Database"}, "values": {"r²SCAN_gap_without_the_coupling_eV": 0.54, "r²SCAN_gap_with_the_coupling_eV": 0.54, "valence_top_at": "zone-boundary point k = (0, 0, 0.5)", "conduction_bottom_at": "zone-boundary point k = (0.5, 0, −0.5)", "valence_spin_splitting_meV": 0, "valence_spin_splitting_coefficient_α_eV_Å": 0, "conduction_spin_splitting_meV": 0, "conduction_spin_splitting_coefficient_α_eV_Å": 0}, "ground_state": {"method": "r²SCAN+rVV10", "program": "dft", "energy_above_hull_meV_per_atom": 233, "magnetic_order": "none"}, "notes_on_the_results": {"notes": ["Without the coupling, neither edge is a threefold level that lies clear of the other bands, so no split-off energy is given.", "The remaining notes are on the crystal's structure and ground state.", "Its volume ends 5% smaller than in the measured structure from which it began. The calculation leaves out thermal and zero-point expansion.", "In our tests on crystals of molecules, so narrow a gap in r²SCAN+rVV10 was typically 25 to 40% narrower than HSE06's, which may itself be too narrow."]}, "run_times": {"this_property": ["r²SCAN single point, 2 runs (80 atoms): 11 s (18 k-points) and 32 s (48 k-points) on 16 vCPUs (Intel Xeon).", "r²SCAN single point with band energies, 2 runs (80 atoms, 36 k-points): 42 s (bands at 46 k-points) and 83 s (bands at 106 k-points) on 16 vCPUs (Intel Xeon).", "r²SCAN+SOC single point with band energies (80 atoms, 3×3×3 k-mesh, with a search for the band edges over many further k-points): 54 s on 16 vCPUs (Intel Xeon).", "Together these used 59 vCPU-minutes."]}}